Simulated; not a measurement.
{"formula": "AlTaO4", "space_group": "Pbcn", "property": "electronic permittivity and Born charges", "method": {"name": "HSE06 perturbation theory, with the ions held, on the structure from r²SCAN", "program": "dft", "known_error": "In our tests of HSE06 on 19 crystals without moments, the electronic permittivity was typically 2% from the measured one, and at worst 35% too low."}, "notes": ["The indices and the reflectance, at normal incidence, hold well below the gap and above the vibrations, and the polarisability is by Clausius and Mossotti's relation. A single permittivity is a mean over directions, and the single index and the reflectance follow from the mean electronic permittivity. The principal indices are listed lowest first, and the birefringence is their spread.", "Tensors have x along a and y in the plane of a and b, and a Born tensor is that of the atom at its site's listed position, with a row for each direction of the field. An element's sites are numbered in the structure's order.", "The structure's stability wasn't tested in HSE06.", "The values leave out spin–orbit coupling.", "The remaining notes are on the crystal's structure and ground state.", "In a wide-gap oxide of Ti, V, Nb, Ta, Mo or W, the gap in r²SCAN is typically 0 to 15% below the measured edge of absorption, by our tests."], "structure": {"cell": {"a": 4.473, "b": 11.287, "c": 4.758}, "sites": [["Al", "4c", 0, 0.0652, 0.25], ["Ta", "4c", 0, 0.3319, 0.25], ["O", "8d", 0.2261, 0.1873, 0.081], ["O", "8d", 0.2329, 0.0574, 0.577]], "relaxed_in": "r²SCAN", "starting_structure": "a measured one from the Crystallography Open Database"}, "values": {"electronic_permittivity": 4.25, "refractive_index": 2.06, "principal_refractive_indices": [2.018, 2.057, 2.109], "birefringence": 0.091, "reflectance_below_the_gap": 0.12, "electronic_polarisability_Å3_per_formula_unit": 7.46, "electronic_permittivity_tensor": [[4.45, 0, 0], [0, 4.07, 0], [0, 0, 4.23]], "born_charges_e": [{"site": "Al", "mean": 3.51, "tensor": [[3.55, 0, 0.15], [0, 3.7, 0], [0.26, 0, 3.29]]}, {"site": "Ta", "mean": 6.66, "tensor": [[7.15, 0, 0.3], [0, 6.01, 0], [-0.08, 0, 6.81]]}, {"site": "O1", "mean": -2.65, "tensor": [[-2.76, 0.76, 1.5], [0.45, -2.24, -0.46], [1.44, -0.58, -2.96]]}, {"site": "O2", "mean": -2.43, "tensor": [[-2.59, -1.13, -0.7], [-1.12, -2.62, -0.52], [-0.76, -0.5, -2.09]]}]}, "ground_state": {"method": "r²SCAN", "program": "dft", "energy_above_hull_meV_per_atom": 0, "magnetic_order": "none"}, "notes_on_the_results": {"notes": ["The field's k-mesh was a little too coarse. So the response is corrected by two thirds of the change that r²SCAN shows from that mesh to a converged one, since HSE06's electronic permittivity changed by about that share in our tests. Uncorrected, its mean is 4.22."]}, "run_times": {"this_property": ["HSE06 single point (24 atoms, 12 k-points): 17 s on 16 vCPUs (AMD EPYC).", "HSE06 DFPT permittivity and Born charges with their ground state (24 atoms, 12 k-points): 3.1 min on 16 vCPUs (AMD EPYC).", "r²SCAN DFPT permittivity and Born charges with their ground state, 2 runs (24 atoms): 23 s (12 k-points) and 99 s (40 k-points, 192-point k-mesh for the field's response in a reduced basis) on 16 vCPUs (AMD EPYC).", "Together these used 87 vCPU-minutes."]}}